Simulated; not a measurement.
{"material": "amorphous Sn₄₆Zn₂₈W₁₇Si₉ oxide", "family": "amorphous oxide semiconductors", "design": {"base": "Sn", "second": "Zn", "second_percent": 28, "third": "W", "third_percent": 17, "fourth": "Si", "fourth_percent": 9}, "nominal_atomic_percent": {"O": 65.4, "Si": 3.11, "Sn": 15.92, "W": 5.88, "Zn": 9.69}, "method": "One cell of this glass, which learned potentials quenched from the melt and DFT then relaxed. One cell's values scatter about the glass's. Springs kept the hot anions from pairing. So fast a quench leaves more disorder than a real glass has, and the composition may really crystallise or unmix. VASP then calculated the cells in r²SCAN+rVV10 at one k-point, without spin. A cell counts as relaxed if no force is over 0.15 eV/Å. A learned potential proposes how the ions follow a strain or a field, and directions in which it slides are pinned. That can leave one cell's modulus a fifth too high. The moduli are Voigt's averages, an upper bound. Neighbours are counted within 1.32 times the cation's usual distance to its three nearest anions, and their means are over the cations. The mean bond length averages each kind of bond's median. The formation energy is from the elements' crystals and molecules, whose runs had their own cutoff and k-meshes, with no correction. The electrons' responses are plain r²SCAN's. The spectrum is of independent electrons on a finer mesh, with the empty bands raised by HSE06's shift. Tauc's line is fitted where α is 30,000 to 200,000 per cm, and no gap is given where it ends well below the cells' lowest transitions. The index is at 633 nm, from ε∞ in a finite field, with that spectrum's dispersion.", "check_against_measurements": {"summary": "Against measurements on dense films and bulk glasses of oxides and oxynitrides, this method's mean error, and its root-mean-square error in a change, were: density 1% low and 5% (45 cases); Young's modulus 18% low and 21% (29 cases); index 1% high and 3% (34 cases); dielectric constant κ 3% low and 37% (76 cases); Tauc gap 13% low and 23% (31 cases, and 1 with no value). Over amorphous materials of all sorts, they were 1% high and 2% for 50 bond lengths, and 1% high and 13% for 53 coordination numbers. No formation energy or thermal conductivity was compared.", "properties": {"density": {"bar": "met", "least_change_taken_as_resolved": "12%"}, "Young's modulus": {"bar": "missed, with an error in a change of 21% (23% among films), against a bar of 11% and 64% for predicting no change", "least_change_taken_as_resolved": "26%"}, "refractive index": {"bar": "missed, with an error in a change of 4.1% among films, against a bar of 3.5% and 19% for predicting no change", "least_change_taken_as_resolved": "7%"}, "dielectric constant κ": {"bar": "missed, with an error in a change of 37% (45% among films), against a bar of 15% and 90% for predicting no change", "least_change_taken_as_resolved": "57%"}, "mean bond length": {"bar": "missed, with an error in a change of 2.7% among films, against a bar of 2% and 22% for predicting no change", "least_change_taken_as_resolved": "4%"}, "mean coordination number": {"bar": "missed, with an error in a change of 13% (15% among films), against a bar of 10% and 69% for predicting no change", "least_change_taken_as_resolved": "17%"}}}, "atoms_in_the_cell": {"O": 66, "Si": 3, "Sn": 16, "W": 6, "Zn": 10}, "density_g_per_cm3": 6.065, "youngs_modulus_gpa": 79.716, "mean_coordination": 5.2, "mean_bond_length_angstrom": 1.975, "formation_energy_ev_per_atom": -1.927, "bulk_modulus_gpa": 82.971, "shear_modulus_gpa": 29.748, "failures": [], "structure_from_the_learned_potential": {"cubic_cell_side_angstrom": 10.976, "positions_angstrom": {"O": [[10.973, 0.968, 10.606], [3.931, 3.221, 7.983], [7.307, 3.028, 3.396], [4.628, 2.62, 10.598], [8.059, 7.595, 1.051], [7.151, 3.545, 9.833], [1.788, 0.654, 6.831], [5.39, 5.343, 10.644], [6.541, 0.462, 3.563], [8.049, 1.024, 9.883], [5.638, 9.686, 5.453], [3.169, 5.621, 1.47], [6.003, 7.867, 10.044], [4.048, 0.181, 2.354], [7.301, 8.676, 3.768], [0.802, 2.215, 3.42], [10.403, 1.177, 5.711], [5.846, 6.742, 5.451], [3.915, 9.376, 7.845], [2.884, 0.84, 4.312], [6.25, 5.435, 2.184], [1.755, 5.695, 4.158], [4.794, 6.347, 7.656], [0.049, 7.52, 8.235], [6.398, 4.405, 6.832], [7.802, 6.017, 3.98], [8.192, 2.722, 7.422], [10.86, 8.007, 3.288], [9.663, 4.274, 4.061], [1.67, 0.311, 1.685], [1.946, 2.973, 0.313], [6.641, 1.893, 1.091], [10.6, 9.174, 0.155], [5.543, 10.755, 10.647], [4.116, 4.766, 5.505], [4.019, 6.983, 3.52], [7.403, 0.565, 6.188], [1.445, 2.653, 8.643], [2.962, 0.875, 9.704], [4.213, 3.318, 2.778], [1.528, 5.349, 7.219], [2.878, 4.756, 9.858], [7.916, 6.352, 9.293], [8.105, 9.134, 9.695], [0.865, 10.737, 4.096], [8.567, 4.851, 1.283], [0.144, 5.031, 9.87], [0.356, 4.208, 1.839], [8.92, 10.802, 3.742], [9.547, 2.143, 1.733], [5.523, 8.287, 1.784], [8.23, 10.45, 1.052], [6.907, 8.252, 7.518], [3.059, 9.001, 0.389], [2.629, 9.155, 3.154], [10.145, 0.041, 8.355], [5.764, 1.375, 8.507], [0.804, 8.569, 5.76], [8.808, 9.423, 5.795], [1.408, 9.712, 8.934], [3.159, 7.738, 6.008], [9.667, 5.143, 7.379], [2.444, 7.28, 9.175], [1.424, 3.165, 5.525], [0.764, 6.928, 0.746], [4.951, 2.039, 5.515]], "Si": [[2.47, 10.782, 3.028], [5.28, 5.466, 6.355], [7.303, 7.878, 9.003]], "Sn": [[6.701, 9.228, 0.484], [6.383, 2.297, 6.774], [10.331, 9.452, 4.512], [1.384, 8.426, 10.535], [0.522, 1.962, 1.365], [6.093, 7.127, 3.387], [7.139, 5.983, 0.262], [9.453, 10.574, 10.265], [2.02, 7.676, 4.307], [5.082, 8.224, 6.712], [1.036, 0.708, 8.834], [1.988, 8.43, 7.507], [8.066, 1.076, 2.338], [1.515, 5.065, 0.48], [0.611, 4.15, 3.811], [4.761, 1.608, 3.61]], "W": [[6.551, 1.939, 10.237], [0.121, 5.727, 8.214], [3.094, 2.949, 9.546], [8.179, 4.552, 3.038], [1.124, 1.301, 5.278], [7.327, 10.151, 4.888]], "Zn": [[4.572, 10.808, 8.863], [3.658, 5.038, 3.572], [3.63, 10.893, 0.462], [9.996, 7.793, 1.491], [4.182, 6.359, 9.526], [2.773, 3.986, 6.621], [3.646, 7.671, 1.651], [7.96, 4.552, 8.141], [4.686, 4.282, 1.138], [9.068, 1.067, 7.199]]}}, "structure_relaxed_by_dft": {"cubic_cell_side_angstrom": 10.951, "positions_angstrom": {"O": [[10.939, 0.976, 10.58], [3.933, 3.224, 7.96], [7.276, 2.989, 3.431], [4.633, 2.631, 10.581], [8.032, 7.542, 1.019], [7.156, 3.587, 9.876], [1.781, 0.638, 6.821], [5.366, 5.372, 10.638], [6.53, 0.426, 3.556], [8.047, 1.046, 9.89], [5.589, 9.66, 5.401], [3.154, 5.605, 1.476], [5.946, 7.887, 9.962], [4.047, 0.174, 2.351], [7.305, 8.632, 3.763], [0.846, 2.211, 3.399], [10.375, 1.16, 5.68], [5.827, 6.728, 5.43], [3.896, 9.382, 7.807], [2.889, 0.812, 4.32], [6.263, 5.378, 2.191], [1.744, 5.675, 4.159], [4.792, 6.336, 7.641], [0.026, 7.546, 8.226], [6.388, 4.391, 6.809], [7.78, 5.981, 3.995], [8.185, 2.705, 7.423], [10.843, 7.972, 3.273], [9.638, 4.252, 4.083], [1.682, 0.301, 1.661], [1.946, 2.974, 0.313], [6.622, 1.879, 1.113], [10.571, 9.162, 0.162], [5.541, 10.757, 10.62], [4.107, 4.748, 5.486], [4.016, 6.957, 3.512], [7.365, 0.541, 6.194], [1.439, 2.668, 8.616], [2.957, 0.894, 9.688], [4.185, 3.291, 2.771], [1.514, 5.376, 7.183], [2.869, 4.763, 9.833], [7.883, 6.34, 9.244], [8.079, 9.115, 9.656], [0.858, 10.716, 4.051], [8.56, 4.778, 1.289], [0.124, 5.026, 9.844], [0.347, 4.209, 1.841], [8.908, 10.768, 3.734], [9.539, 2.126, 1.765], [5.516, 8.261, 1.781], [8.204, 10.404, 1.048], [6.883, 8.255, 7.464], [3.065, 8.985, 0.388], [2.636, 9.122, 3.151], [10.119, 0.023, 8.332], [5.76, 1.397, 8.506], [0.808, 8.57, 5.744], [8.797, 9.398, 5.775], [1.42, 9.716, 8.93], [3.141, 7.703, 6.006], [9.635, 5.152, 7.341], [2.429, 7.275, 9.149], [1.416, 3.151, 5.524], [0.762, 6.92, 0.749], [4.942, 2.029, 5.505]], "Si": [[2.464, 10.744, 3.022], [5.268, 5.456, 6.338], [7.268, 7.869, 8.953]], "Sn": [[6.667, 9.194, 0.457], [6.372, 2.291, 6.764], [10.314, 9.422, 4.493], [1.384, 8.422, 10.521], [0.531, 1.952, 1.359], [6.09, 7.095, 3.374], [7.163, 5.891, 0.242], [9.426, 10.547, 10.237], [2.027, 7.645, 4.297], [5.052, 8.214, 6.68], [1.028, 0.725, 8.807], [1.974, 8.435, 7.493], [8.053, 1.047, 2.333], [1.504, 5.06, 0.473], [0.607, 4.133, 3.809], [4.758, 1.592, 3.606]], "W": [[6.537, 1.954, 10.229], [0.107, 5.746, 8.19], [3.089, 2.958, 9.524], [8.151, 4.51, 3.049], [1.133, 1.292, 5.256], [7.299, 10.112, 4.882]], "Zn": [[4.562, 10.794, 8.848], [3.648, 5.014, 3.558], [3.603, 10.891, 0.462], [9.965, 7.76, 1.473], [4.194, 6.411, 9.517], [2.757, 4.005, 6.619], [3.642, 7.64, 1.639], [7.939, 4.543, 8.115], [4.678, 4.273, 1.143], [9.052, 1.039, 7.162]]}}, "run_times": ["melt and quench on the learned potential PET-MAD-S 1.6 (with VASP's single points, to correct its pressure), 6 runs (99 to 101 atoms): 4,350 to 6,661 s each on 16 vCPUs (AMD EPYC).", "r²SCAN+rVV10 relaxation in VASP, 6 runs (99 to 101 atoms): 1,000 to 9,731 s each on 16 vCPUs (AMD EPYC, Intel Xeon).", "r²SCAN response to a field in VASP, 4 runs (99 to 101 atoms): 1,745 to 5,165 s each on 16 vCPUs (AMD EPYC, Intel Xeon).", "r²SCAN+rVV10 force constants in VASP, 4 runs (99 to 101 atoms): 1,398 to 1,979 s each on 16 vCPUs (AMD EPYC, Intel Xeon).", "r²SCAN+rVV10 elastic constants in VASP, 6 runs (99 to 101 atoms): 2,449 to 3,888 s each on 16 vCPUs (AMD EPYC, Intel Xeon).", "HSE06 levels in VASP, 4 runs (99 to 101 atoms): 246 to 899 s each on 16 vCPUs (AMD EPYC).", "r²SCAN optical spectrum in VASP, 4 runs (99 to 101 atoms): 1,700 to 3,948 s each on 16 vCPUs (AMD EPYC).", "r²SCAN response to a field in VASP (again, by damped steps, as the Born charges had missed their sum rule) (101 atoms): 8,471 s on 16 vCPUs (AMD EPYC)."]}